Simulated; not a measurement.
{"formula": "Sr2MnReN4", "space_group": "Pmmn", "property": "Bader charges", "method": {"name": "r²SCAN, with Bader's analysis of the density", "program": "our DFT code", "known_error": "In our tests on over 100 crystals, our DFT code's and VASP's mean charges of an element differed by 0.01 e in the median, and by about 0.3 e at most, in perchlorates, where our DFT code's match a calculation with all the electrons."}, "notes": ["A Bader charge is not an oxidation state: in a salt it's usually smaller, and in an alloy it also counts how the atoms share the space.", "Our own script averages the atoms' charges, and gives any maximum of the density on a bond between two like atoms of a non-metal or metalloid to those atoms.", "Electrons between the atoms, as in an electride, count as an atom's unless the density has a maximum there.", "The values leave out spin–orbit coupling.", "The remaining notes are on the crystal's structure and ground state.", "r²SCAN can give a metal moments that are too large, or that the real one lacks, and can choose the wrong order."], "caution": "The crystal's structure or ground state is in some doubt; see the notes after the results.", "values": {"mean_charges_e": {"Sr": 1.48, "Mn": 1.2, "Re": 1.96, "N": -1.53}, "mean_basin_volumes_Å3": {"Sr": 17.6, "Mn": 13.7, "Re": 14.2, "N": 15.7}}, "structure": {"origin_choice": 2, "cell": {"a": 5.779, "b": 7.112, "c": 6.131}, "sites": [["Sr", "4e", 0.25, 0.0025, 0.2409], ["Mn", "2a", 0.25, 0.25, 0.7824], ["Re", "2b", 0.25, 0.75, 0.7985], ["N", "4e", 0.25, 0.524, 0.6541], ["N", "4f", 0.5074, 0.25, 0.0007]], "relaxed_in": "r²SCAN", "starting_structure": "a calculated one from the Alexandria database"}, "ground_state": {"method": "r²SCAN", "program": "our DFT code", "energy_above_hull_meV_per_atom": 35, "magnetic_order": "antiferromagnetic"}, "notes_on_the_results": {"notes": ["The remaining notes are on the crystal's structure and ground state.", "Without a U, r²SCAN may turn an insulating nitride with moments into a metal: in our tests HSE06 opened a gap of over 0.3 eV in 12 of 40 such metals."]}, "run_times": {"this_property": ["Our DFT code, r²SCAN single point with Bader charges (16 atoms, 360 k-points, spin-polarised): 75 s on 16 vCPUs (Intel Xeon)."]}}